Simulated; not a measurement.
{"formula": "YHf2Fe9", "space_group": "R-3m", "property": "magnetic ground state among collinear orders", "method": {"name": "r²SCAN", "program": "dft", "known_error": "On metals of V to Ni other than oxides and halides in our tests, it told rightly whether a magnet has a net moment or is an antiferromagnet in 82 of 96, made strong magnets' net moments 14% too large on average, and gave moments to 13 of 22 that have no magnetic order. Its competing phases and elements may have used any of our builds. Put on one zero, their energies agreed within 0.13 meV per atom in nine of ten, but about one magnetic run in fifty ended in another state."}, "notes": ["The moments are spins alone, and a site's is that within a sphere whose radius is about 0.4 of its atom's shortest bond.", "A label such as Fe1 counts that element's sites, in the structure's order.", "The values with spin–orbit coupling rest on a further run, with no atom moved and the spins started along c. All the others leave it out.", "Moments that are too large can reverse the polarisation's sign, as they do in iron.", "r²SCAN puts the magnetic metals Cr, Fe and Co too low in energy beside many of their compounds, so one that has been made can seem unstable, most of all where that element is among its competing phases.", "In our tests r²SCAN made most magnetic metals' net moments too large, a few by over half. A weak moment can be several times too large, and even a large one may not be real."], "caution": "Some of these results are doubtful; see the notes after them.", "values": {"magnetic_order": "ferrimagnetic", "kind_of_order_is_decided_in_this_method": true, "net_moment_μB_per_formula_unit": 18.29, "magnetisation_T": 1.23, "site_moments_μB": {"Y": -0.34, "Hf": -0.64, "Fe1": 2.35, "Fe2": 2.68, "Fe3": 2.51}, "spin_polarisation_at_fermi_level_percent": -30, "with_spin_orbit": {"sizes_of_spin_moments_μB": {"Y": 0.34, "Hf": 0.64, "Fe": {"from": 2.34, "to": 2.68}}, "net_spin_moment_μB_per_formula_unit": 18.28}, "without_it_on_the_same_k_points": {"sizes_of_spin_moments_μB": {"Y": 0.34, "Hf": 0.64, "Fe": {"from": 2.34, "to": 2.68}}, "net_spin_moment_μB_per_formula_unit": 18.26}, "list_of_orders": [{"order": "parallel spins on Fe1, Fe2 and Fe3 with Hf opposed", "energy_meV_per_magnetic_atom": 0}, {"order": "spins opposed in none of the Fe1–Fe3 pairs at 2.45 Å, none of the Fe2–Fe3 pairs at 2.48 Å and all at 2.50 Å", "energy_meV_per_magnetic_atom": 116}, {"order": "spins opposed in none of the Fe1–Fe3 pairs at 2.45 Å, all of the Fe2–Fe3 pairs at 2.48 Å and none at 2.50 Å", "energy_meV_per_magnetic_atom": 128}, {"order": "spins opposed in all of the Fe1–Fe3 pairs at 2.45 Å, all of the Fe2–Fe3 pairs at 2.48 Å and none at 2.50 Å", "energy_meV_per_magnetic_atom": 298}]}, "structure": {"cell": {"a": 5.011, "c": 23.943}, "sites": [["Y", "3a", 0, 0, 0], ["Hf", "6c", 0, 0, 0.1432], ["Fe", "3b", 0, 0, 0.5], ["Fe", "6c", 0, 0, 0.333], ["Fe", "18h", 0.1656, 0.8344, 0.2487]], "relaxed_in": "r²SCAN", "starting_structure": "a calculated one from the Alexandria database"}, "ground_state": {"method": "r²SCAN", "program": "dft", "energy_above_hull_meV_per_atom": 1}, "notes_on_the_results": {"notes": ["By their coarse meshes of k-points, the list's energies can be several meV off.", "The polarisation is averaged over about 0.1 eV, and is negative since it favours the minority spin.", "This is the lowest state found from 20 collinear starts. The list's distances and energies, per Fe, are from rougher runs with fewer k-points, on the structure relaxed from parallel spins. With the two compared states relaxed and with the full k-points, the best other state whose large spins aren't parallel lies 112 meV per Fe higher. The list leaves out further states, from +147 up."]}}